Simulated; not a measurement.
{"formula": "BaCa2AgF8", "space_group": "P-1", "property": "orbital make-up of the electronic states", "method": {"name": "r²SCAN, with Löwdin's projections of the states", "program": "our DFT code", "known_error": "In our tests on 61 crystals, our DFT code and VASP agreed within 0.05 eV on a centre and 1 point on a share nine times in ten, but another choice of orbitals often changes a share by 10 to 60% of itself, and typically moves a centre by 0.1 eV, or by 0.3 for an early metal's d and 0.7 for a metal's p."}, "notes": ["Our DFT code projects the states on free atoms' orbitals, made orthogonal by Löwdin's method, and our own script averages over energy, so counts and shares are approximate.", "A shell's centre is the mean energy of the middle 80% of its filled states, over all its element's atoms, and its marks are the means around their 10% and 90% points. Its count includes its share of the bonds, so a formally empty shell has one too.", "What a shell has below the lowest energy that is counted, as in the 2s bands of N, O and F, is left out, so its count can be short.", "Energies are from the valence-band top, and states are counted down to −12 eV, or −17 for Ba 5p. A shell may have gaps between its marks, so its centre is a mean and needn't be a level. Weight in a distant band can pull a mark far out, and the centre too.", "The shares of the highest filled and the lowest empty state are means over any states that are degenerate with them. Those within 0.3 eV can differ, since a flatter band nearby can outweigh that state.", "The rest of the states lies in shells that aren't named, such as most elements' outer s, or in no orbital, as between the atoms. Most metals' empty p shells aren't projected on, so their neighbours' counts and shares take in part of that weight.", "The empty d shells of Ba and Ca are projected on for the shares, and not for the counts.", "The d shells of Ba and Ca are wide enough to take in part of the neighbours' states, so their weight in the filled states can be too high.", "These states are calculated without spin–orbit coupling, which would split Ba 5p.", "The remaining notes are on the crystal's structure and ground state.", "r²SCAN can choose the wrong magnetic order, or give one to a crystal that really has none."], "caution": "The crystal's structure or ground state is in some doubt; see the notes after the results.", "values": {"filled_shells": {"Ag 4d": {"electrons_per_atom": 9.3, "centre_eV": -2.14, "lower_mark_eV": -4.4, "upper_mark_eV": -0.5}, "Ba 5p": {"electrons_per_atom": 5.9, "centre_eV": -9.2, "lower_mark_eV": -9.3, "upper_mark_eV": -6.8}, "F 2p": {"electrons_per_atom": 5.8, "centre_eV": -2.33, "lower_mark_eV": -3.8, "upper_mark_eV": -1.2}}, "shares_within_0.3_eV_of_the_valence_band_top_percent": {"F 2p": 52, "Ag 4d": 45, "Ca 3d": 1, "the rest": 2}, "shares_within_0.3_eV_of_the_conduction_band_bottom_percent": {"Ag 4d": 58, "F 2p": 38, "Ca 3d": 1, "the rest": 3}, "shares_of_the_highest_filled_state_percent": {"F 2p": 55, "Ag 4d": 43, "the rest": 2}, "shares_of_the_lowest_empty_state_percent": {"Ag 4d": 59, "F 2p": 37, "Ca 3d": 1, "Ba 5d": 1, "the rest": 3}, "other_spins_edge_below_the_valence_band_top_eV": 0.16, "other_spins_edge_above_the_conduction_band_bottom_eV": 4.12, "top_and_bottom_have_opposite_spins": true}, "structure": {"cell": {"a": 4.028, "b": 5.762, "c": 7.907, "alpha": 86.18, "beta": 89.67, "gamma": 86.34}, "sites": [["Ag", "1a", 0, 0, 0], ["Ba", "1b", 0, 0, 0.5], ["Ca", "2i", 0.496, 0.4886, 0.7598], ["F", "2i", 0.0223, 0.3209, 0.2523], ["F", "2i", 0.0454, 0.2173, 0.7811], ["F", "2i", 0.4326, 0.7518, 0.9845], ["F", "2i", 0.5096, 0.7209, 0.4843]], "relaxed_in": "r²SCAN", "starting_structure": "a calculated one from the Alexandria database"}, "ground_state": {"method": "r²SCAN", "program": "our DFT code", "energy_above_hull_meV_per_atom": 68, "magnetic_order": "ferromagnetic", "kind_of_order_is_decided_in_this_method": false}, "notes_on_the_results": {"notes": ["The highest energy at which Ba 5p holds most of the states is −8.89 eV, and the next band begins 3.60 eV above that.", "The remaining notes are on the crystal's structure and ground state.", "The magnetic order is undecided, since the lowest states are too close to rank with confidence.", "The gap depends on the order: in r²SCAN and on the same k-points, another state, with opposed spins and no net moment, has a gap that is 0.08 eV wider.", "Without a U, the gap in r²SCAN of a compound with moments on an open d shell can be several times too narrow."]}, "run_times": {"this_property": ["Our DFT code, r²SCAN single point with density of states, 2 runs (12 atoms, 120 k-points, 980-point k-mesh for the density of states, spin-polarised): 71 to 88 s each on 16 vCPUs (AMD EPYC).", "Of these, the runs added for the analysis of the shells (methods run: r²SCAN) used 19 vCPU-minutes.", "Of these, the runs added for the analysis of the band edges (methods run: r²SCAN) used 23 vCPU-minutes.", "A calculation may also rest on runs that weren't added for it."]}}